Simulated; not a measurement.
{"formula": "BaPu(PO4)2", "space_group": "C2/m", "property": "magnetic ground state among collinear orders", "method": {"name": "r²SCAN+U (U = 1 eV on Pu)", "program": "dft", "known_error": "Our tests don't give its error for the magnetic order of a compound of Np or Pu, and it can choose the wrong order, or give one to a crystal that really has none."}, "notes": ["The moments are spins alone, and a site's is that within a sphere whose radius is about 0.4 of its atom's shortest bond.", "The values with spin–orbit coupling rest on a further run, with no atom moved and the spins started along c. All the others leave it out. A small change in an actinide's spin doesn't show that the coupling matters little.", "The moments on plutonium are the spins alone, without the orbital moment, which opposes the spin and is usually as large or larger. The real moments on plutonium, and their order, may be quite different, or they may vanish."], "caution": "Some of these results are doubtful; see the notes after them.", "structure": {"cell": {"a": 8.264, "b": 5.374, "c": 8.312, "beta": 93.25}, "sites": [["Ba", "2a", 0, 0, 0], ["Pu", "2c", 0, 0, 0.5], ["P", "4i", 0.3812, 0, 0.7292], ["O", "4i", 0.2579, 0, 0.582], ["O", "4i", 0.3107, 0, 0.8928], ["O", "8j", 0.0124, 0.2645, 0.289]], "relaxed_in": "r²SCAN+U (U = 1 eV on Pu)", "starting_structure": "a calculated one from the Open Quantum Materials Database"}, "values": {"magnetic_order": "ferromagnetic", "kind_of_order_is_decided_in_this_method": false, "net_moment_μB_per_formula_unit": 4.0, "magnetisation_T": 0.25, "site_moments_μB": {"Pu": 3.54}, "with_spin_orbit": {"sizes_of_spin_moments_μB": {"Pu": 3.38}, "net_spin_moment_μB_per_formula_unit": 3.85}, "without_it_on_the_same_k_points": {"sizes_of_spin_moments_μB": {"Pu": 3.54}, "net_spin_moment_μB_per_formula_unit": 4.0}, "list_of_orders": [{"order": "parallel spins", "energy_meV_per_magnetic_atom": 0}, {"order": "spins opposed in none of the Pu–Pu pairs at 4.93 Å and all at 8.31 Å", "energy_meV_per_magnetic_atom": 0.0}, {"order": "spins opposed in half of the Pu–Pu pairs at 4.93 Å and all at 8.31 Å", "energy_meV_per_magnetic_atom": 0.4}, {"order": "spins opposed in half of the Pu–Pu pairs at 4.93 Å and none at 8.31 Å", "energy_meV_per_magnetic_atom": 0.4}, {"order": "spins opposed in all of the Pu–Pu pairs at 4.93 Å and none at 8.31 Å", "energy_meV_per_magnetic_atom": 1.2}]}, "ground_state": {"method": "r²SCAN+U", "program": "dft", "energy_above_hull_meV_per_atom": 55}, "notes_on_the_results": {"notes": ["By their coarse meshes of k-points, the list's energies can be several meV off.", "The crystal lies 55 meV per atom above another structure of this formula, one built by analogy with a form of BaNpP₂O₈, in space group C2/c.", "The magnetic order is undecided, since the lowest states are too close to rank with confidence. One of them has opposed spins and no net moment, and the values are for another.", "This is the lowest state found from seven collinear starts. The list's distances and energies, per Pu, are from rougher runs with fewer k-points, on the structure relaxed from parallel spins. With the full k-points, and relaxed only where that promised a gain, the best other state lies within 0.1 meV per Pu of it. In the rougher runs, an opposed order at +1.2 meV per Pu has a gap in r²SCAN+U that is 0.08 eV wider than parallel spins'. The list leaves out further states, from +1.2 up.", "The electrons with a U may settle in several states, and this is the lowest that a search found in this cell."]}}